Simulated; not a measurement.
{"formula": "Sr2RhRuO6", "space_group": "C2/m", "property": "magnetic ground state among collinear orders", "method": {"name": "r²SCAN", "program": "dft", "known_error": "On insulators without a U in our tests, it told rightly whether a magnet has a net moment or is an antiferromagnet in 124 of 135, missed measured ordered moments by 0.4 μB on average, and gave an order to 9 of 22 that really have none. Its competing phases and elements may have used any of our builds. Put on one zero, their energies agreed within 0.13 meV per atom in nine of ten, but about one magnetic run in fifty ended in another state."}, "notes": ["The moments are spins alone, and a site's is that within a sphere whose radius is about 0.4 of its atom's shortest bond. That holds only a third to three quarters of a 4d or 5d ion's spin.", "A label such as Ru1 counts that element's sites, in the structure's order."], "caution": "Some of these results are doubtful; see the notes after them.", "values": {"magnetic_order": "antiferromagnetic", "kind_of_order_is_decided_in_this_method": false, "net_moment_μB_per_formula_unit": 0.0, "site_moments_μB": {"Rh": [0.15, -0.15], "Ru1": [1.46, -1.46], "Ru2": [1.38, -1.38], "O3": [0.1, -0.1], "O1": [0.15, -0.15], "O4": [0.1, -0.1], "O2": [0.12, -0.12]}, "list_of_orders": [{"order": "spins opposed in all of the Ru1–Ru2 pairs at 5.47 Å, none of the Ru1–Ru1 pairs at 5.56 Å and none at 5.59 Å", "energy_meV_per_magnetic_atom": -12.3}, {"order": "the ground state's order (spins opposed in none of the Ru1–Ru2 pairs at 5.47 Å, none of the Ru1–Ru1 pairs at 5.56 Å and all at 5.59 Å)", "energy_meV_per_magnetic_atom": -11.9}, {"order": "spins opposed in none of the Ru1–Ru2 pairs at 5.47 Å, all of the Ru1–Ru1 pairs at 5.56 Å and half at 5.59 Å", "energy_meV_per_magnetic_atom": -10.1}, {"order": "parallel spins", "energy_meV_per_magnetic_atom": 0}]}, "structure": {"cell": {"a": 9.692, "b": 5.562, "c": 10.359, "beta": 113.97}, "sites": [["Sr", "4i", 0.1285, 0, 0.3722], ["Sr", "4i", 0.2752, 0, 0.8566], ["Rh", "4i", 0.4286, 0, 0.2285], ["Ru", "2a", 0, 0, 0], ["Ru", "2d", 0, 0.5, 0.5], ["O", "4i", 0.2202, 0, 0.0688], ["O", "4i", 0.3667, 0, 0.6009], ["O", "8j", 0.0131, 0.2415, 0.1422], ["O", "8j", 0.1184, 0.2645, 0.6459]], "relaxed_in": "r²SCAN", "starting_structure": "a calculated one from the Alexandria database"}, "ground_state": {"method": "r²SCAN", "program": "dft", "energy_above_hull_meV_per_atom": 0}, "notes_on_the_results": {"notes": ["By their coarse meshes of k-points, the list's energies can be several meV off.", "The crystal's relaxation began in space group R-3m with 20 atoms in the primitive cell, and didn't keep that symmetry.", "The magnetic order is undecided, since the lowest states are too close to rank with confidence. One of them has opposed spins and no net moment, and the values are for another. Spins are parallel out to 5.56 Å, and opposed in all of the Ru1–Ru1 pairs at 5.59 Å and in all of the Ru2–Ru2 pairs at 5.59 Å. The spins form alternating (1 0 −1) layers, 4.2 Å apart.", "No state is clearly lower than this one, of those found from 26 collinear starts. The list's distances and energies, per Ru, are from rougher runs with fewer k-points, on one structure close to the final one. With the two compared states relaxed and with the full k-points, this state lies 536 meV per Ru below parallel spins. With the full k-points, and relaxed, the order that promised the most (at −12.3 in the rougher runs) lies 0.7 meV per Ru below this state. The list leaves out further states, from −10.0 up.", "A start with parallel spins that is relaxed from this order's structure ends 11.6 meV per Ru above it. So the larger difference holds a change of structure, and isn't only a coupling of the spins.", "Parallel spins lie far closer to this order in the list, so they have a lower state than the one that was relaxed. The final difference is then too large for a coupling of the spins.", "Without a U, the gap in r²SCAN of a compound with moments on an open d shell can be several times too narrow.", "The ground state leaves out spin–orbit coupling, which is strong on Ru, and can change or remove the moments, and with them the order and any gap."]}}